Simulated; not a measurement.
{"series": "W on Sn's site in different crystals", "what_changes": "the host, in order of its band gap", "about": "These values are gathered from the members' own records, and the series may have further members that aren't given here. A pair of members is compared in the methods that have both. The methods disagree on it if two put it in opposite orders, each by more than any stated margin, and it's otherwise too close to tell if one is within that margin. Signs are counted likewise. A percentage is null where the mean size is within the margin. Agreement between methods doesn't show that they're right.", "quantities": [{"quantity": "formation energy from the elements at 0 K, with the Fermi level in mid-gap, in eV", "methods_and_checks": ["The guest comes from its element at 0 K, and any atom that it replaces returns to its own, so no compound limits their chemical potentials. The Fermi level is in the middle of HSE06's gap, and each method has its own lowest charge there. The elements have r²SCAN's structures and magnetic orders in each method, but for weak moments and moves worth under 0.05 eV, and any change that r²SCAN found in a larger supercell is added in each. Unless it's noted otherwise, the r²SCAN and rev-vdW-DF2 values are VASP's, shifted by our DFT code's difference from it on single points in r²SCAN. The HSE06 value comes from the same code and supercells as its levels, with no dispersion forces. The rev-vdW-DF2 value comes from single points in VASP on r²SCAN's structures and spins, at each charge within 0.5 eV of the lowest in r²SCAN. HSE06's and rev-vdW-DF2's formation energies haven't been checked against measurements."], "members": [{"member": "SnO (P4/nmm)", "note": "HSE06's value rests on elemental W, and a hybrid is poorly suited to a metal with partly filled d bands.", "r²SCAN+rVV10": 2.42, "HSE06": 2.22, "rev-vdW-DF2": 2.38}, {"member": "SnO2 (P4_2/mnm)", "note": "HSE06's value rests on elemental W, and a hybrid is poorly suited to a metal with partly filled d bands. The shift of VASP's values is 0.34 eV downwards.", "r²SCAN": -2.87, "HSE06": -2.61, "rev-vdW-DF2": -3.14}, {"member": "Zn2SnO4 (P4_122)", "note": "HSE06's value rests on elemental W, and a hybrid is poorly suited to a metal with partly filled d bands. The shift of VASP's values is 0.37 eV downwards.", "r²SCAN": -2.53, "HSE06": -2.43, "rev-vdW-DF2": -2.63}], "agreement": {"margin": 0.1, "all methods": {"on_each_member's_sign": {"agree": 3, "disagree": 0}, "on_each_pair's_order": {"agree": 3, "disagree": 0}}, "rev-vdW-DF2 against HSE06": {"on_each_member's_sign": {"agree": 3, "disagree": 0}, "on_each_pair's_order": {"agree": 3, "disagree": 0}, "mean_difference": -0.19, "mean_absolute_difference_as_percent_of_the_mean_size": 12.3, "mean_absolute_difference_in_changes_between_members_as_percent_of_their_mean_size": 14.3}, "r²SCAN against HSE06": {"on_each_member's_sign": {"agree": 2, "disagree": 0}, "on_each_pair's_order": {"agree": 1, "disagree": 0}, "mean_difference": -0.18, "mean_absolute_difference_as_percent_of_the_mean_size": 7.1, "mean_absolute_difference_in_changes_between_members_as_percent_of_their_mean_size": 88.9}}}]}